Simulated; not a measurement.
{"formula": "Hf", "space_group": "P6_3/mmc", "property": "sound speeds, the Debye temperature, and rough estimates of the thermal conductivity", "method": {"name": "Christoffel's equation for sound, starting from the crystal as relaxed in revPBE+D3", "program": "dft", "run_in": "revPBE+D3", "by_quantity": ["Debye temperature, longitudinal speed of sound, transverse speed of sound: revPBE+D3, from the elastic constants"], "in_general": "The elastic constants, from strained cells in the ground state's own method, give the speeds and the Debye temperature. Cahill's model gives the conductivity of a glass, and Slack's formula a rough one for the crystal, with no scattering calculated and the anharmonicity guessed from Poisson's ratio. In our test on 51 measured crystals, with r²SCAN's elastic constants, Slack's was typically off by a factor of 2.6, either way. The ground state's own program gives the stresses. Our own scripts fit the elastic constants to them, and apply the published formulas."}, "values": {"longitudinal_sound_speed_of_a_polycrystal_in_km/s": 3.76, "shear_sound_speed_of_a_polycrystal_in_km/s": 2.1, "Debye_mean_of_the_sound_speeds_in_km/s": 2.34, "highest_sound_speed_in_any_direction_in_km/s": 3.92, "lowest_sound_speed_in_any_direction_in_km/s": 2.04, "acoustic_impedance_of_a_polycrystal_in_MRayl": 51.2, "Debye_temperature_from_the_elastic_constants_in_K": 250, "least_lattice_thermal_conductivity_at_300_K_by_Cahill's_model_in_W/(m_K)": 0.54, "lattice_thermal_conductivity_at_300_K_by_Slack's_formula_in_W/(m_K)": null}, "structure": {"cell": {"a": 3.166, "c": 5.013}, "sites": [["Hf", "2c", "1/3", "2/3", 0.25]], "relaxed_in": "revPBE+D3", "starting_structure": "a measured one from the Crystallography Open Database"}, "notes_on_the_results": {"notes": ["Sound, from the elastic constants by the DFT code's revPBE+D3: in a polycrystal 3.76 km/s lengthwise and 2.10 in shear, from a bulk modulus of 112 GPa, a shear modulus of 60.3 GPa and a density of 13.63 g/cm³. Its acoustic impedance is 51.2 MRayl.", "The three waves' speeds in km/s are 3.76, 2.11 and 2.04 along a; 3.92, 2.04 and 2.04 along c. Over all directions they range from 2.04 to 3.92.", "Debye temperature: 250 K, from a mean speed of 2.34 km/s, which is over the single crystal's directions and weights the slowest waves most.", "Cahill's model gives 0.54 W/(m K) at 300 K for the conductivity that its lattice would have as a glass, which is roughly the least that it could have.", "In revPBE+D3 it is a metal, whose electrons carry and scatter heat, so Slack's estimate is left out."]}, "run_times": {"this_calculation": ["revPBE+D3 relaxation in a fixed cell for the elastic constants, 2 runs (2 atoms, 10,816 k-points, 1 step): 7 to 14 s each on 4 vCPUs.", "revPBE+D3 relaxation in a fixed cell for the elastic constants, 2 runs (2 atoms, 10,816 k-points, 3 steps): 21 to 28 s each on 16 vCPUs (AMD EPYC).", "Together these used 14 vCPU-minutes."]}}